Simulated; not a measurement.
{"formula": "Cs2PbCd2S4", "space_group": "C2/m", "property": "refractive index and optical absorption", "method": {"name": "r²SCAN+rVV10 by independent particles, moved to HSE06's gap, without excitons, local fields, phonons or spin–orbit coupling", "program": "dft", "known_error": "In our tests on 54 crystals with direct gaps over 1.2 eV, it missed the refractive index measured below the gap by 3% on average, while Abbe numbers were about a quarter too high, and absorption near the edge was often only half the measured."}, "notes": ["If p, d or f levels of Pb form a band edge, spin–orbit coupling mixes them, which can brighten a weak or forbidden transition, though not one that parity forbids, and can shrink the spread between polarisations.", "The onsets share the error of HSE06's gap. In our tests on 56 compounds of Tl, Pb or Bi, HSE06 without spin–orbit coupling missed the measured gap by 0.5 eV on average, and was usually too wide.", "Coordinates of k are in the reciprocal axes of the conventional cell.", "The remaining notes are on the crystal's structure and ground state.", "The gap in r²SCAN+rVV10 is typically 20 to 30% too narrow, by our tests.", "With spin–orbit coupling a gap in r²SCAN+rVV10 is usually too narrow, so it needn't be nearer the real one than the gap without."], "caution": "Some of these results are doubtful; see the notes after them.", "structure": {"cell": {"a": 16.189, "b": 4.277, "c": 8.107, "beta": 108.68}, "sites": [["Cs", "4i", 0.1276, 0, 0.5387], ["Pb", "2a", 0, 0, 0], ["Cd", "4i", 0.3315, 0, 0.0221], ["S", "4i", 0.2053, 0, 0.1678], ["S", "4i", 0.479, 0, 0.2389]], "relaxed_in": "r²SCAN+rVV10", "starting_structure": "a calculated one from the Alexandria database"}, "values": {"refractive_index_at_long_wavelengths": 2.32, "electronic_permittivity": 5.4, "refractive_index_at_589_nm": 2.48, "refractive_index_at_589_nm_by_polarisation": {"nearly perpendicular to the ab plane": 2.43, "at 8° from a": 2.49, "along b": 2.51}, "birefringence_at_long_wavelengths": 0.067, "birefringence_at_589_nm": 0.08, "abbe_number": 11, "onset_of_direct_absorption_at_1_per_μm_eV": 3.04, "onset_above_band_gap_eV": 0.45, "onset_of_direct_absorption_at_10_per_μm_eV": 3.55, "direct_absorption_at_589_nm_per_μm": 0, "efficiency_of_an_ideal_solar_cell_0.5_μm_thick_by_direct_absorption_percent": 3.7}, "ground_state": {"method": "r²SCAN+rVV10", "program": "dft", "energy_above_hull_meV_per_atom": 8, "magnetic_order": "none"}, "notes_on_the_results": {"notes": ["Every transition is moved up by 0.46 eV, which makes the least direct gap 2.93 eV, as in HSE06. The band gap in HSE06 is 2.59 eV, and without phonons nothing is absorbed between the two.", "The transition across r²SCAN+rVV10's least direct gap, at a point near k = (0.01, 0.13, −0.47), is weak: its Kane energy 2|p|²/m is 0.02 eV, as a mean over polarisations. The first transition at that point whose mean Kane energy is 1 eV or more lies 1.54 eV higher.", "Some polarisation reaches 1 per μm at 2.96 eV, and at 3.15 eV all of them do, a spread of 0.19 eV. The first polarisation lies perpendicular to the ab plane and the last along b, 90° apart.", "Up to 10 eV, the mean ε₂, smoothed by 0.1 eV, has a peak of 11 at 4.6 eV.", "Sunlight (AM1.5G) offers 5.1 mA/cm² above the band gap of 2.59 eV, of which a film 500 nm thick on a mirror, with no reflection at its front, absorbs 1.8 by direct transitions. With only the radiative loss of a perfect absorber with that gap, a film's efficiency would be 3.7%. With so indirect a gap a real film also absorbs with a phonon's help, as silicon does, and could be far more efficient.", "Spin–orbit coupling, which is left out, narrows the least direct gap by 0.29 eV, and may move the onsets by as much. The Abbe number would be lower, with the edge so near to blue light."]}, "run_times": {"this_property": ["HSE06 single point with band energies (9 atoms, 36 k-points, bands at 7 k-points): 10 s on 16 vCPUs (AMD EPYC).", "r²SCAN+rVV10 single point with independent-particle optics (9 atoms, 80 k-points, 96 bands, k·p interpolation between the k-points): 57 s on 4 vCPUs (Intel Xeon).", "r²SCAN+rVV10 single point with independent-particle optics (9 atoms, 80 k-points, 1 k-point for the optics, 18 empty bands): 37 s on 4 vCPUs (Intel Xeon).", "Together these used 8.9 vCPU-minutes."]}}